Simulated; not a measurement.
{"formula": "Al3BC", "space_group": "P6_3/mmc", "property": "orbital make-up of the electronic states", "method": {"name": "r²SCAN, with Löwdin's projections of the states", "program": "our DFT code", "known_error": "In our tests on 61 crystals, our DFT code and VASP agreed within 0.05 eV on a centre and 1 point on a share nine times in ten, but another choice of orbitals often changes a share by 10 to 60% of itself, and typically moves a centre by 0.1 eV, or by 0.3 for an early metal's d and 0.7 for a metal's p."}, "notes": ["Our DFT code projects the states on free atoms' orbitals, made orthogonal by Löwdin's method, and our own script averages over energy, so counts and shares are approximate.", "A shell's centre is the mean energy of the middle 80% of its filled states, over all its element's atoms, and its marks are the means around their 10% and 90% points. Its count includes its share of the bonds, so a formally empty shell has one too.", "Energies are from the valence-band top, and states are counted down to −17 eV. A shell may have gaps between its marks, so its centre is a mean and needn't be a level. Weight in a distant band can pull a mark far out, and the centre too.", "The shares of the highest filled and the lowest empty state are means over any states that are degenerate with them. Those within 0.3 eV can differ, since a flatter band nearby can outweigh that state."], "caution": "Some of these results are doubtful; see the notes after them.", "values": {"filled_shells": {"Al 3p": {"electrons_per_atom": 1.6, "centre_eV": null, "lower_mark_eV": null, "upper_mark_eV": -2.0}, "B 2p": {"electrons_per_atom": 3.2, "centre_eV": -3.26, "lower_mark_eV": -7.2, "upper_mark_eV": -1.0}, "C 2p": {"electrons_per_atom": 3.9, "centre_eV": -4.22, "lower_mark_eV": -6.9, "upper_mark_eV": -1.8}}, "shares_within_0.3_eV_of_the_valence_band_top_percent": {"B 2p": 78, "Al 3p": 11, "C 2p": 6, "the rest": 5}, "shares_within_0.3_eV_of_the_conduction_band_bottom_percent": {"Al 3p": 40, "B 2p": 1, "C 2p": 1, "the rest": 57}, "shares_of_the_highest_filled_state_percent": {"B 2p": 82, "Al 3p": 7, "C 2p": 7, "the rest": 4}, "shares_of_the_lowest_empty_state_percent": {"Al 3p": 41, "the rest": 59}}, "structure": {"cell": {"a": 3.486, "c": 11.474}, "sites": [["Al", "2b", 0, 0, 0.25], ["Al", "4f", "1/3", "2/3", 0.0757], ["B", "2a", 0, 0, 0], ["C", "2c", "1/3", "2/3", 0.25]], "relaxed_in": "r²SCAN", "starting_structure": "a calculated one from the Materials Project"}, "ground_state": {"method": "r²SCAN", "program": "our DFT code", "energy_above_hull_meV_per_atom": 8, "magnetic_order": "none"}, "notes_on_the_results": {"notes": ["Part of Al 3p lies far down, among the s bands, which pull its lower mark down to −12.4 eV, and can pull its centre too, which comes out at −6.27 eV, so neither is given as a value.", "The rest of the states lies in shells that aren't named, such as most elements' outer s, or in no orbital, as between the atoms. At the conduction-band bottom it is so large that the named shells are a poor description.", "The remaining notes are on the crystal's structure and ground state.", "The crystal lies 8 meV per atom above another structure of this formula, one from our own calculations in space group Pnma.", "At its size, the gap in r²SCAN is typically 20 to 40% too narrow, by our tests, and can be under half the real one."]}, "run_times": {"this_property": ["Our DFT code, r²SCAN single point with density of states (10 atoms, 300 k-points, 1,620-point k-mesh for the density of states): 5 s on 16 vCPUs (AMD EPYC)."]}}